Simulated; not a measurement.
{"layers_of": "Me-amd", "formula": "C4H9N2", "series": "Only the coverage changes.", "abbreviations": {"Me-amd": "N,N'-dimethylacetamidinate, C4H9N2"}, "face": "Co(0001)", "about": "Part of a network of reactions for the thermal atomic layer deposition of Co on itself. The slab was cut from the crystal at rev-vdW-DF2's lattice (a = 2.478, c = 4.003 Å), and is 6.0 Å thick, with its lowest 50% of atoms held. It's a magnet in rev-vdW-DF2, with up to 1.7 μB on an atom, and the learned potentials that proposed its structures take no spin. In rev-vdW-DF2's tests of this slab with Cl, CO and an adatom, a finer k-mesh than the energies' moved an energy of adsorption by up to 0.02 eV (1.2%), a wider cell (where the site was the same) by 0.01 eV (0.7%), and more held layers by 0.02 eV (0.9%), where the percentages are of those energies' mean size. r²SCAN+rVV10 makes the clean slab a stronger magnet than rev-vdW-DF2 does (1.80 μB an atom against 1.67), and can stand apart on it: counted from CH₄ and H₂, it puts a C atom 0.67 eV higher, against at most 0.13 on the pure metals without spin.", "method": "Plane-wave PAW DFT in our DFT code. rev-vdW-DF2 made the structures and vibrations, from starts that learned potentials proposed, and r²SCAN+rVV10, optB88-vdW and RPBE are single points on those structures. optB88-vdW is close kin to rev-vdW-DF2, so their agreement shows little. RPBE has no dispersion, so it binds large fragments too weakly, to the slab and to each other. A star marks what is adsorbed. Energies are electronic, with no zero-point energy unless they say so. PET-MAD ran with D3 dispersion. The slab is Co100, with its lowest 50 atoms held, in a cell of 1.33 nm² by 25 Å, with a dipole correction. Its k-mesh is 2×2 shifted for structures and 2×2 shifted for energies, which are extrapolated from a Gaussian smearing of 0.2 eV. Each energy had a search for lower electronic states. rev-vdW-DF2's also tested for a magnet, and the other methods have spin only where it found one. Each layer is the lowest that was found with every copy whole and touching the slab, and with no atom of the slab over about 1.8 Å from its site. It has to repeat with the cell, so an order that doesn't fit is missed. Copies may not come within bonding distance, of about 1.25 single bonds, except by metal, Si or B atoms, or as bare P. Nothing here tests a layer against breaking up, or against a compound of the film. The cell holds only a few copies, and some counts can't pack evenly in it. So where the binding jumps, and by how much, depends on the cell as well as on the ligand. ", "known_errors": ["Against 9 binding energies of H, O and small molecules on Ru, Rh and Ir, derived from measurements, the mean absolute error was 0.33 eV (29% of the mean size) in rev-vdW-DF2, 0.49 (43%) in r²SCAN+rVV10, 0.33 (29%) in optB88-vdW and 0.29 (25%) in RPBE. In rev-vdW-DF2, all of them were too strong. RPBE's error is mostly that of NH₃ and two alkanes, which it binds too weakly or not at all. In rev-vdW-DF2, 7 differences between them of over 0.2 eV (0.61 on average) were 25% off, and 100% had the right sign. So rev-vdW-DF2 missed our pass mark (0.2 eV and 25%, with differences under 50% off and 85% right in sign). Trends between faces are barely tested. No measured case had a halogen, a precursor or a large ligand, or was on Mo or a compound.", "Against the 7 densest layers seen in vacuum on Ru and Rh, the mean absolute error was 0.10 of a layer (17% of the mean size) in rev-vdW-DF2, 0.14 (23%) in r²SCAN+rVV10, 0.10 (17%) in optB88-vdW and 0.08 (14%) in RPBE. Ours end where one more molecule binds by under 30 kT, partly at assumed temperatures, and Cl's and Br's were 56% and 31% too dense in rev-vdW-DF2, though slow sticking may limit the measured ones. Against 2 measured falls of binding with coverage on Ru, the mean absolute error was 0.18 eV (41% of the mean size) in rev-vdW-DF2, 0.15 (34%) in r²SCAN+rVV10, 0.18 (40%) in optB88-vdW and 0.07 (16%) in RPBE. So rev-vdW-DF2 met our pass mark (20% in the layers, and 0.2 eV and 50% in the falls). No measured case was of a large ligand, or on Mo or a compound.", "For 42 random fragments and faces, a search twice as long from another seed differed by 0.010 eV a copy on average over 216 counts (4% of their mean change with coverage), and 0.24 at worst, where no atom of the slab had moved by over 0.8 Å. Where one had, it was 0.037 eV a copy on average over 69 counts (11% of their mean change with coverage), and 0.23 at worst.", "In 54 random cases with no spin in the narrower cells, VASP's r²SCAN+rVV10 gave the changes in a copy's mean energy with coverage within 0.011 eV of this program's on average (2.4% of their mean size), and 0.05 eV at worst."], "search": "At each count the learned potential PET-MAD began 48 to 96 relaxations, of ordered and random arrangements and of changes to the lowest. Another learned potential also ranked the lowest, with short anneals. DFT relaxed up to 5 of each count, and a lower one may exist.", "reaction": "4 CH4(g) + 2 NH3(g) → Me-amd* + 6.5 H2(g)", "how_to_read": "A further copy's energy is the mean for those added since the row before. Structures have z from the clean slab's highest atom, and leave out H. Distances between copies leave out H.", "clean_face_in_rev-vdW-DF2": {"sides_Å": [[12.39, 0.0], [-6.2, 10.73]], "repeats_of_its_smallest_cell": 25, "work_function_eV": 5.22, "highest_atoms_Å": "Co 0.00 1.43 -1.94; Co -1.24 3.58 -1.94; Co -2.48 5.72 -1.94; Co -3.72 7.87 -1.94; Co -4.96 10.02 -1.94; Co 2.48 1.43 -1.94; Co 1.24 3.58 -1.94; Co 0.00 5.72 -1.94; Co -1.24 7.87 -1.94; Co -2.48 10.02 -1.94; Co 4.95 1.43 -1.94; Co 3.72 3.58 -1.94; Co 2.48 5.72 -1.94; Co 1.24 7.87 -1.94; Co 0.00 10.02 -1.94; Co 7.43 1.43 -1.94; Co 6.19 3.58 -1.94; Co 4.95 5.72 -1.94; Co 3.72 7.87 -1.94; Co 2.48 10.02 -1.94; Co 9.91 1.43 -1.94; Co 8.67 3.58 -1.94; Co 7.43 5.72 -1.94; Co 6.19 7.87 -1.94; Co 4.95 10.02 -1.94; Co 1.24 0.72 0.00; Co 0.00 2.86 0.00; Co -1.24 5.01 0.00; Co -2.48 7.16 0.00; Co -3.72 9.30 0.00; Co 3.71 0.72 0.00; Co 2.48 2.86 0.00; Co 1.24 5.01 0.00; Co 0.00 7.16 0.00; Co -1.24 9.30 0.00; Co 6.19 0.72 0.00; Co 4.95 2.86 0.00; Co 3.71 5.01 0.00; Co 2.48 7.16 0.00; Co 1.24 9.30 0.00; Co 8.67 0.72 0.00; Co 7.43 2.86 0.00; Co 6.19 5.01 0.00; Co 4.95 7.16 0.00; Co 3.71 9.30 0.00; Co 11.15 0.72 0.00; Co 9.91 2.86 0.00; Co 8.67 5.01 0.00; Co 7.43 7.16 0.00; Co 6.19 9.30 0.00"}, "layers": [{"copies": 1, "per_nm²": 0.8, "each_further_copy_eV": {"rev-vdW-DF2": 3.11, "r²SCAN+rVV10": 3.46, "optB88-vdW": 3.0, "RPBE": 5.39, "range": "2.39 eV, 64% of their mean size (0.46 eV without RPBE)", "signs": "agree"}, "in_rev-vdW-DF2": {"copies_by_their_bonds": {"N to 1 Co; N to 2 Co": 1}, "bonds_to_the_slab_Å": {"N–Co": "1.95 to 2.11"}, "mean_bader_charge_e": -0.44, "work_function_eV": 4.09, "moment_of_the_cell_μB": {"clean": 165.6, "with_it": 165.16}, "largest_move_of_a_slab_atom_Å": 0.12, "structure_Å": "C 2.48 3.61 2.58; N 2.48 4.87 1.83; C 2.43 6.00 2.62; C 2.34 5.85 4.11; N 2.45 7.18 2.03; C 2.42 8.39 2.86"}}, {"copies": 2, "per_nm²": 1.5, "each_further_copy_eV": {"rev-vdW-DF2": 3.27, "r²SCAN+rVV10": 3.64, "optB88-vdW": 3.11, "RPBE": 5.71, "range": "2.60 eV, 66% of their mean size (0.53 eV without RPBE)", "signs": "agree"}, "mean_of_all_copies_eV": {"rev-vdW-DF2": 3.19, "r²SCAN+rVV10": 3.55, "optB88-vdW": 3.06, "RPBE": 5.55}, "in_rev-vdW-DF2": {"copies_by_their_bonds": {"N to 1 Co; N to 2 Co": 2}, "bonds_to_the_slab_Å": {"N–Co": "1.96 to 2.13"}, "to_the_nearest_other_copy_Å": "3.71", "mean_bader_charge_e": -0.5, "work_function_eV": 3.41, "moment_of_the_cell_μB": {"clean": 165.6, "with_it": 164.95}, "largest_move_of_a_slab_atom_Å": 0.13, "structure_Å": "C 4.96 8.39 2.86; N 4.93 7.18 2.04; C 5.05 6.00 2.62; C 5.27 5.86 4.11; N 4.99 4.88 1.84; C 5.02 3.61 2.59; C 1.19 8.54 2.58; N 1.23 7.27 1.84; C 1.13 6.15 2.62; C 0.82 6.29 4.09; N 1.28 4.97 2.05; C 1.24 3.76 2.86"}}, {"copies": 3, "per_nm²": 2.3, "each_further_copy_eV": {"rev-vdW-DF2": 3.37, "r²SCAN+rVV10": 3.71, "optB88-vdW": 3.18, "RPBE": 5.96, "range": "2.78 eV, 69% of their mean size (0.53 eV without RPBE)", "signs": "agree"}, "mean_of_all_copies_eV": {"rev-vdW-DF2": 3.25, "r²SCAN+rVV10": 3.6, "optB88-vdW": 3.1, "RPBE": 5.69}, "in_rev-vdW-DF2": {"copies_by_their_bonds": {"N to 1 Co; N to 2 Co": 3}, "bonds_to_the_slab_Å": {"N–Co": "1.96 to 2.20"}, "to_the_nearest_other_copy_Å": "3.27 to 3.40", "mean_bader_charge_e": -0.54, "work_function_eV": 2.95, "moment_of_the_cell_μB": {"clean": 165.6, "with_it": 164.89}, "largest_move_of_a_slab_atom_Å": 0.13, "structure_Å": "C 5.17 -0.08 2.81; N 6.17 0.65 2.03; C 7.11 1.35 2.62; C 7.08 1.64 4.10; N 8.12 1.87 1.85; C 9.19 2.53 2.62; C 6.20 6.75 2.84; N 5.05 7.17 2.05; C 4.06 7.81 2.63; C 4.07 8.15 4.10; N 3.00 8.22 1.85; C 1.88 8.79 2.61; C 4.36 3.47 2.61; N 3.22 4.00 1.86; C 2.18 4.44 2.64; C 2.24 4.23 4.13; N 1.15 5.01 2.05; C -0.01 5.40 2.85"}}, {"copies": 4, "per_nm²": 3.0, "each_further_copy_eV": {"rev-vdW-DF2": 3.32, "r²SCAN+rVV10": 3.83, "optB88-vdW": 3.05, "RPBE": 5.79, "range": "2.74 eV, 69% of their mean size (0.78 eV without RPBE)", "signs": "agree"}, "mean_of_all_copies_eV": {"rev-vdW-DF2": 3.27, "r²SCAN+rVV10": 3.66, "optB88-vdW": 3.09, "RPBE": 5.71}, "in_rev-vdW-DF2": {"copies_by_their_bonds": {"N to 1 Co; N to 2 Co": 2, "N to 1 Co (×2)": 2}, "bonds_to_the_slab_Å": {"N–Co": "1.96 to 2.15"}, "to_the_nearest_other_copy_Å": "3.31 to 3.43", "mean_bader_charge_e": -0.54, "work_function_eV": 2.73, "moment_of_the_cell_μB": {"clean": 165.6, "with_it": 164.43}, "largest_move_of_a_slab_atom_Å": 0.17, "structure_Å": "C 6.86 1.10 2.58; N 7.98 1.71 1.84; C 9.01 2.14 2.62; C 8.96 1.92 4.11; N 10.03 2.73 2.03; C 11.10 3.29 2.84; C -2.14 10.05 2.87; N -1.35 9.09 2.09; C -0.74 8.11 2.76; C -0.90 8.02 4.27; N -0.01 7.21 2.10; C 0.76 6.25 2.89; C 8.04 5.46 2.59; N 6.94 6.08 1.85; C 6.01 6.72 2.64; C 6.23 6.80 4.13; N 4.96 7.25 2.06; C 3.94 7.90 2.88; C 3.33 3.67 2.90; N 2.53 2.73 2.12; C 1.86 1.78 2.78; C 1.96 1.73 4.29; N 1.14 0.89 2.10; C 0.33 -0.07 2.85"}}, {"copies": 5, "per_nm²": 3.8, "each_further_copy_eV": {"rev-vdW-DF2": 4.55, "r²SCAN+rVV10": 4.97, "optB88-vdW": 4.3, "RPBE": 8.25, "range": "3.95 eV, 72% of their mean size (0.67 eV without RPBE)", "signs": "agree"}, "mean_of_all_copies_eV": {"rev-vdW-DF2": 3.52, "r²SCAN+rVV10": 3.92, "optB88-vdW": 3.33, "RPBE": 6.22}, "in_rev-vdW-DF2": {"copies_by_their_bonds": {"N to 1 Co (×2)": 5}, "bonds_to_the_slab_Å": {"N–Co": "1.95 to 1.99"}, "to_the_nearest_other_copy_Å": "3.03 to 3.09", "mean_bader_charge_e": -0.53, "work_function_eV": 2.68, "moment_of_the_cell_μB": {"clean": 165.6, "with_it": 164.45}, "largest_move_of_a_slab_atom_Å": 0.21, "structure_Å": "C 2.87 12.57 2.87; N 2.49 11.42 2.06; C 2.29 10.26 2.69; C 2.45 10.23 4.20; N 1.96 9.19 1.96; C 2.03 7.86 2.51; C -0.89 8.44 3.13; N -1.22 9.49 2.18; C -1.51 10.68 2.72; C -1.16 10.98 4.17; N -2.08 11.62 1.97; C -2.53 12.84 2.59; C 6.56 3.89 2.90; N 6.03 4.99 2.11; C 5.63 6.08 2.78; C 5.67 6.06 4.29; N 5.22 7.16 2.10; C 5.05 8.38 2.88; C 2.38 4.88 2.94; N 1.15 4.90 2.15; C 0.00 4.93 2.82; C -0.05 4.91 4.33; N -1.16 5.01 2.15; C -2.38 5.07 2.95; C -5.90 12.36 2.83; N -5.25 11.33 2.04; C -4.74 10.28 2.71; C -4.72 10.33 4.22; N -4.26 9.24 2.02; C -3.97 7.98 2.65"}}, {"copies": 6, "per_nm²": 4.5, "each_further_copy_eV": {"rev-vdW-DF2": 7.48, "r²SCAN+rVV10": 7.18, "optB88-vdW": 7.57, "RPBE": 12.53, "range": "5.35 eV, 62% of their mean size (0.39 eV without RPBE)", "signs": "agree"}, "mean_of_all_copies_eV": {"rev-vdW-DF2": 4.18, "r²SCAN+rVV10": 4.46, "optB88-vdW": 4.04, "RPBE": 7.27}, "in_rev-vdW-DF2": {"copies_by_their_bonds": {"N to 1 Co; N to 2 Co": 6}, "bonds_to_the_slab_Å": {"N–Co": "1.97 to 2.20"}, "to_the_nearest_other_copy_Å": "2.74 to 2.82", "mean_bader_charge_e": -0.57, "work_function_eV": 2.29, "moment_of_the_cell_μB": {"clean": 165.6, "with_it": 164.42}, "largest_move_of_a_slab_atom_Å": 0.2, "structure_Å": "C 1.03 10.38 2.94; N 1.20 9.25 2.07; C 1.27 8.07 2.66; C 1.30 8.00 4.17; N 1.40 6.98 1.87; C 1.43 5.73 2.58; C -2.06 0.00 2.95; N -1.16 0.71 2.07; C -0.18 1.36 2.66; C -0.13 1.42 4.18; N 0.70 2.02 1.87; C 1.77 2.67 2.57; C 8.25 5.81 2.48; N 7.05 6.25 1.82; C 6.11 6.73 2.66; C 6.29 6.77 4.17; N 5.02 7.23 2.11; C 4.03 7.69 3.03; C 8.47 2.52 2.95; N 7.41 2.94 2.07; C 6.35 3.46 2.66; C 6.28 3.47 4.17; N 5.34 3.89 1.87; C 4.24 4.50 2.57; C -1.71 8.54 2.48; N -1.50 7.28 1.82; C -1.44 6.22 2.66; C -1.57 6.36 4.17; N -1.33 5.03 2.11; C -1.23 3.94 3.04; C -5.29 9.27 2.48; N -4.31 10.09 1.82; C -3.42 10.67 2.66; C -3.48 10.49 4.17; N -2.45 11.36 2.11; C -1.55 11.99 3.03"}}], "denser_layers": "The search stopped once further copies bound over 3.5 eV more weakly than a lone one on PET-MAD. Beyond 5 in the cell further copies bind over 3.5 eV more weakly than a lone one in rev-vdW-DF2, so those rows are forced packings. A real layer may saturate well before that.", "whether_the_methods_agree_on_further_copies": {"margin_eV": 0.05, "on_each_member's_sign": {"agree": 6, "disagree": 0}, "on_each_pair's_order": {"agree": 12, "disagree": 2, "too_close_to_tell": 1}}, "doubts": ["Some of these results are doubtful; see the notes after them."], "notes_on_the_results": {"doubts": ["The layer of 3 changes the cell's moment by -0.7 μB in rev-vdW-DF2, but by +1.5 in r²SCAN+rVV10, so their magnetic states may differ.", "The layer of 4 changes the cell's moment by -1.2 μB in rev-vdW-DF2, but by +2.2 in r²SCAN+rVV10, so their magnetic states may differ.", "The layer of 5 changes the cell's moment by -1.2 μB in rev-vdW-DF2, but by +2.7 in r²SCAN+rVV10, so their magnetic states may differ.", "The layer of 6 changes the cell's moment by -1.2 μB in rev-vdW-DF2, but by +3.0 in r²SCAN+rVV10, so their magnetic states may differ."]}, "run_times": ["a search for a fragment's layers with the learned potential PET-MAD (205 atoms): 4,223 s on 16 vCPUs (AMD EPYC).", "anneals by molecular dynamics, and relaxations with a learned potential, and not DFT, 6 runs (115 to 190 atoms): 89 to 157 s each on one shared H100.", "relaxations with a learned potential, and not DFT, 6 runs (115 to 190 atoms): 2 to 4 s each on one shared H100.", "rev-vdW-DF2 relaxation of a slab in our DFT code, 25 runs (100 to 190 atoms): 225 to 3,613 s each on 16 vCPUs (AMD EPYC, Intel Xeon).", "rev-vdW-DF2 single point on a slab in our DFT code, with a search for lower electronic states, 8 runs (100 to 190 atoms): 345 to 1,127 s each on 16 vCPUs (AMD EPYC, Intel Xeon).", "r²SCAN+rVV10 single point on a slab in our DFT code, with a search for lower electronic states, 7 runs (100 to 190 atoms): 630 to 1,622 s each on 16 vCPUs (AMD EPYC, Intel Xeon).", "optB88-vdW single point on a slab in our DFT code, with a search for lower electronic states, 7 runs (100 to 190 atoms): 289 to 627 s each on 16 vCPUs (AMD EPYC, Intel Xeon).", "RPBE single point on a slab in our DFT code, with a search for lower electronic states, 7 runs (100 to 190 atoms): 290 to 1,169 s each on 16 vCPUs (AMD EPYC, Intel Xeon)."]}